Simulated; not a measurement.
{"formula": "Fe2Ni9Ag", "space_group": "P4/mmm", "property": "magnetic ground state among collinear orders", "method": {"name": "r²SCAN", "program": "dft", "known_error": "On metals of V to Ni other than oxides and halides in our tests, it told rightly whether a magnet has a net moment or is an antiferromagnet in 82 of 96, made strong magnets' net moments 14% too large on average, and gave moments to 13 of 22 that have no magnetic order. Its competing phases and elements may have used any of our builds. Put on one zero, their energies agreed within 0.13 meV per atom in nine of ten, but about one magnetic run in fifty ended in another state."}, "notes": ["The moments are spins alone, and a site's is that within a sphere whose radius is about 0.4 of its atom's shortest bond.", "A label such as Ni1 counts that element's sites, in the structure's order.", "Moments that are too large can reverse the polarisation's sign, as they do in iron.", "r²SCAN puts the magnetic metals Cr, Fe and Co too low in energy beside many of their compounds, so one that has been made can seem unstable, most of all where that element is among its competing phases.", "In our tests r²SCAN made most magnetic metals' net moments too large, a few by over half. A weak moment can be several times too large, and even a large one may not be real."], "caution": "Some of these results are doubtful; see the notes after them.", "structure": {"cell": {"a": 3.56, "c": 10.67}, "sites": [["Fe", "2g", 0, 0, 0.3358], ["Ni", "1c", 0.5, 0.5, 0], ["Ni", "2e", 0, 0.5, 0.5], ["Ni", "2h", 0.5, 0.5, 0.3389], ["Ni", "4i", 0, 0.5, 0.1789], ["Ag", "1a", 0, 0, 0]], "relaxed_in": "r²SCAN", "starting_structure": "a guess, made by putting other elements into a known structure and scaling its cell"}, "values": {"magnetic_order": "ferromagnetic", "kind_of_order_is_decided_in_this_method": true, "net_moment_μB_per_formula_unit": 12.36, "magnetisation_T": 1.07, "site_moments_μB": {"Fe": 3.15, "Ni1": 0.72, "Ni2": 0.82, "Ni3": 0.79, "Ni4": 0.75}, "spin_polarisation_at_fermi_level_percent": -55, "list_of_orders": [{"order": "parallel spins", "energy_meV_per_magnetic_atom": 0}, {"order": "spins opposed in none of the Fe–Fe pairs at 3.50 Å, none at 3.56 Å and all at 7.17 Å", "energy_meV_per_magnetic_atom": 11.9}, {"order": "spins opposed in all of the Fe–Fe pairs at 3.50 Å, none at 3.56 Å and none at 7.17 Å", "energy_meV_per_magnetic_atom": 46}, {"order": "spins opposed in none of the Fe–Fe pairs at 3.50 Å, 1/4 at 3.56 Å and none at 7.17 Å", "energy_meV_per_magnetic_atom": 52}]}, "ground_state": {"method": "r²SCAN", "program": "dft", "energy_above_hull_meV_per_atom": 88}, "notes_on_the_results": {"notes": ["By their coarse meshes of k-points, the list's energies can be several meV off.", "The polarisation is averaged over about 0.1 eV, and is negative since it favours the minority spin.", "This is the lowest state found from 15 collinear starts. The list's distances and energies, per Fe or Ni atom, are from rougher runs with fewer k-points, on the structure relaxed from parallel spins. With the two compared states relaxed and with the full k-points, the best other state lies 11.1 meV per Fe or Ni atom higher. The list leaves out further states, from +64 up."]}}